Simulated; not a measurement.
{"material": "amorphous La₇₅Mg₂₅ oxide", "nominal_atomic_percent": {"La": 31.58, "Mg": 10.53, "O": 57.89}, "how_its_cells_were_made": "The learned potential PET-MAD-S 1.6 cooled 6 melts of about 101 atoms (starting temperature 3700 to 3900 K) at 81 to 87 K/ps, with its pressure corrected to DFT's, to 45% of their starting temperature, and then to 300 K in a few ps. VASP, in r²SCAN+rVV10 without spin, then relaxed each glass's atoms and volume at 0 K. Springs kept the hot anions from pairing. So fast a quench leaves more disorder than a real glass has, and the composition may really crystallise or unmix.", "cell": "Number 3 of 6. One cell's values scatter about the glass's.", "atoms_in_the_cell": {"La": 32, "Mg": 11, "O": 59}, "structure": {"method": "A learned potential's quench, last relaxed in r²SCAN+rVV10 by our DFT code.", "cubic_cell_side_angstrom": 11.785, "positions_angstrom": {"La": [[6.26, 6.33, 8.71], [0.74, 5.71, 5.01], [3.6, 3.66, 7.02], [10.55, 2.61, 4.3], [6.31, 9.1, 6.01], [8.78, 5.72, 6.24], [1.74, 8.32, 2.4], [11.7, 11.67, 2.11], [8.21, 8.27, 0.97], [8.11, 2.35, 9.75], [9.77, 9.28, 4.08], [4.51, 2.17, 1.54], [3.45, 7.16, 6.57], [2.43, 0.28, 8.24], [5.08, 1.0, 5.03], [8.01, 0.49, 2.51], [8.73, 9.52, 9.02], [1.74, 6.08, 9.75], [5.43, 9.83, 2.81], [4.13, 6.05, 0.59], [11.43, 8.81, 11.23], [7.26, 4.44, 1.18], [0.09, 8.67, 7.44], [5.7, 11.39, 8.6], [8.53, 0.5, 6.34], [0.27, 5.21, 1.28], [0.08, 3.28, 7.68], [2.56, 10.25, 5.12], [5.91, 6.48, 3.89], [1.33, 2.49, 11.03], [9.82, 5.75, 9.61], [3.42, 10.72, 0.22]], "Mg": [[10.94, 0.12, 8.4], [7.31, 3.37, 4.11], [4.18, 4.07, 4.02], [11.43, 11.56, 5.48], [1.94, 2.01, 4.67], [3.86, 8.61, 9.32], [9.62, 6.04, 3.26], [6.79, 3.36, 6.97], [9.69, 2.57, 0.76], [4.85, 3.0, 9.95], [6.87, 0.06, 11.42]], "O": [[9.77, 0.25, 4.07], [1.19, 10.14, 0.82], [4.38, 10.85, 6.57], [9.55, 10.22, 1.76], [6.56, 6.61, 0.97], [3.78, 11.23, 3.45], [9.05, 0.55, 8.74], [10.11, 10.16, 6.25], [7.02, 10.25, 10.35], [2.22, 8.15, 8.38], [8.85, 2.75, 2.56], [2.95, 1.49, 6.28], [2.83, 1.08, 0.37], [0.87, 3.43, 5.45], [9.02, 4.05, 11.38], [8.35, 1.23, 0.16], [6.01, 1.37, 10.18], [0.63, 0.81, 4.07], [0.28, 9.86, 3.66], [11.55, 2.2, 1.06], [5.03, 4.77, 2.47], [6.81, 11.18, 4.47], [2.04, 5.25, 7.59], [3.12, 2.46, 9.14], [11.08, 10.11, 9.27], [5.41, 4.15, 8.38], [5.26, 8.35, 8.0], [4.18, 6.81, 10.15], [2.3, 4.54, 0.04], [5.42, 3.87, 11.64], [6.44, 1.43, 7.17], [0.52, 1.27, 9.16], [5.72, 11.52, 1.16], [11.56, 7.29, 9.42], [3.41, 2.43, 3.53], [6.29, 2.02, 3.05], [4.39, 8.52, 4.63], [1.56, 8.0, 5.55], [8.45, 7.25, 8.1], [10.82, 1.31, 6.64], [8.11, 4.37, 8.32], [11.03, 4.71, 3.37], [7.39, 10.45, 7.38], [3.65, 10.52, 9.76], [3.4, 5.39, 5.15], [1.12, 7.23, 0.27], [6.33, 6.51, 6.21], [7.85, 5.25, 3.64], [1.64, 6.11, 2.81], [5.6, 3.52, 5.34], [3.88, 8.55, 1.46], [0.01, 4.33, 9.91], [10.8, 5.23, 7.14], [8.48, 3.07, 5.65], [9.22, 7.92, 10.78], [10.03, 7.0, 1.64], [7.34, 8.39, 3.54], [1.02, 10.86, 6.82], [10.18, 7.08, 4.85]]}}, "density": {"method": "The volume that VASP's r²SCAN+rVV10 gave after the learned potential's quench.", "known_error": "It was 4% from the measured density (root mean square) in 45 oxide glasses and dense films.", "g_per_cm3": 5.74}, "thermal_conductivity": {"method": "Calculated by the harmonic theory of Allen and Feldman, in r²SCAN+rVV10 without spin, by our plane-wave PAW DFT code. That relaxed the cell's atoms again at its volume, to 0.003 eV/Å, and found its force constants by perturbation theory, at 500 eV and Γ. They were interpolated to 4×4×4 wavevectors, with the long-ranged forces of the Born charges. A mode's diffusivity sums its couplings to the others by the heat flux, and we gave that sum's delta function a Gaussian's standard deviation of 0.84 meV, which is four spacings of the lower half of the modes. The modes have Bose–Einstein statistics, and the structure is frozen at every temperature. Anharmonicity, the long free paths of sound waves, any electrons' heat and a film's interfaces are left out.", "known_error": "It usually reads low, and it failed its check on films. For about 55 bulk oxide glasses at room temperature, it gave a median 0.8 of the measured value, and 0.65 to 1.1 for eight in ten. About a quarter of those were measured as diffusivities, which we multiplied by our own heat capacities. For 19 oxide and nitride films the median was 0.8 too, but that range was 0.5 to 1.6, and it predicted the changes between one laboratory's films no better than assuming none. In–Zn and In–Ga–Zn oxides read 0.45 to 0.75, and no oxide of Hf or Zr could be checked. Other temperatures are nearly unchecked, and the cold values can be much lower still, as Si₃N₄'s was at 100 K.", "at_300_k_w_per_m_k": 0.767, "along_x_y_and_z_at_300_k_w_per_m_k": [0.794, 0.759, 0.748], "by_temperature_w_per_m_k": {"100 K": 0.424, "150 K": 0.569, "200 K": 0.665, "250 K": 0.726, "300 K": 0.767, "400 K": 0.814, "500 K": 0.839, "600 K": 0.853}}, "dielectric_response": {"method": "Perturbation theory in r²SCAN+rVV10 by our DFT code, on a shifted 2×2×2 mesh, with the ions' part from the harmonic modes at Γ. One soft mode can dominate that part in a cell.", "known_error": "These weren't themselves checked against measurements. In 356 oxide cells both constants were a median 2% above those of a method in VASP, whose static constant erred by about 25% against measured oxides. That one was 1.6 to 1.8 times too high for five of nine films with much La or Zr, and only 0.4 to 0.6 of the four highest measured constants, those of Nb₂O₅, SrTa₂O₆, LaLuO₃ and a bismuth borate.", "electronic_dielectric_constant": 4.11, "static_dielectric_constant": 26.4, "mean_born_charges_e": {"La": 3.98, "Mg": 1.94, "O": -2.52}}, "run_times": ["r²SCAN+rVV10 relaxation, perturbation theory with a field and Allen–Feldman sums in our DFT code (102 atoms): 746 s on 16 vCPUs (AMD EPYC)."]}